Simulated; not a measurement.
{"formula": "Ba4Te3Se", "space_group": "Pmmm", "property": "effective masses", "method": {"name": "r²SCAN+rVV10 without spin–orbit coupling or phonons, as the bare bands' conductivity masses, averaged over each edge's carriers at 300 K", "program": "The DFT code and BoltzTraP2 26.3.1", "known_error": "In our tests against HSE06 with spin–orbit coupling, r²SCAN's mean masses were 8% off for the electrons of 12 semiconductors and 13% off for the holes of nine, which were mostly too light."}, "notes": ["A carrier's mass is the harmonic mean over directions.", "The distance to the next band is the least at one k-point, among the states within 0.1 eV of the edge.", "Spin–orbit coupling on its heavy atoms can change the masses markedly.", "Coordinates of k are in the reciprocal axes of the conventional cell.", "The remaining notes are on the crystal's structure and ground state.", "The gap in r²SCAN+rVV10 is typically 20 to 30% too narrow, by our tests.", "With spin–orbit coupling a gap in r²SCAN+rVV10 is usually too narrow, so it needn't be nearer the real one than the gap without."], "values": {"electron_mass_mₑ": 0.4, "electron_masses_by_direction_mₑ": {"along b": 0.4, "along a": 0.4, "along c": 0.41}, "electron_density_of_states_mass_mₑ": 0.88, "effective_density_of_conduction_states_at_300_K_per_cm3": 2.1e+19, "conduction_bottom_at": "zone-boundary point k = (0.5, 0, 0)", "distance_to_the_next_conduction_band_eV": 0.0, "hole_mass_mₑ": 0.73, "hole_masses_by_direction_mₑ": {"along b": 0.61, "along a": 0.72, "along c": 0.9}, "hole_density_of_states_mass_mₑ": 1.1, "effective_density_of_valence_states_at_300_K_per_cm3": 2.8e+19, "valence_top_at": "Γ", "distance_to_the_next_valence_band_eV": 0.0}, "structure": {"cell": {"a": 4.881, "b": 6.93, "c": 9.795}, "sites": [["Ba", "1a", 0, 0, 0], ["Ba", "1c", 0, 0, 0.5], ["Ba", "2t", 0.5, 0.5, 0.2628], ["Te", "1e", 0, 0.5, 0], ["Te", "2s", 0.5, 0, 0.2519], ["Se", "1g", 0, 0.5, 0.5]], "relaxed_in": "r²SCAN+rVV10", "starting_structure": "a calculated one from the Open Quantum Materials Database"}, "ground_state": {"method": "r²SCAN+rVV10", "program": "dft", "energy_above_hull_meV_per_atom": 17, "magnetic_order": "none"}, "notes_on_the_results": {"notes": ["The conduction band comes within 0.02 eV of its bottom at Γ too."]}, "run_times": {"this_property": ["r²SCAN+rVV10 single point with band energies (8 atoms, 36 k-points, bands at 36 k-points): 13 s on 4 vCPUs (AMD EPYC).", "r²SCAN+rVV10 single point with band energies, 5 runs (8 atoms, 36 k-points): from 10 s (bands at 159 k-points) to 18 s (bands at 320 k-points) on 16 vCPUs (AMD EPYC), summing to 75 s.", "BoltzTraP2, band interpolation and Boltzmann transport (8 atoms, 7 bands, 666 irreducible k-points): 14 s on 4 vCPUs (AMD EPYC).", "Together these used 22 vCPU-minutes."]}}